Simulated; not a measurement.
{"formula": "Sr4Si23", "space_group": "Pm-3n", "property": "electric field gradients and quadrupole couplings", "method": {"name": "r²SCAN", "program": "dft", "known_error": "In our tests on 74 crystals, 83 quadrupole couplings of various elements lay typically 10% from the measured ones, and within 25% four times in five, though small ones can be far off."}, "notes": ["The gradients are for atoms at rest. Vzz is the tensor's principal value of largest size. A coupling is the size of eQVzz/h, for the isotope's tabulated quadrupole moment Q (Stone, IAEA, INDC(NDS)-0833, 2021). A site's number counts its element's sites in the structure's order."], "caution": "Some of these results are doubtful; see the notes after them.", "values": {"sites": {"Sr1": {"Vzz_1e21_V_per_m2": 0.0}, "Sr2": {"Vzz_1e21_V_per_m2": -0.39, "asymmetry": 0.0, "Vzz_axis": "along ⟨100⟩", "isotope": "87Sr", "quadrupole_coupling_size_MHz": 2.86, "highest_NQR_line_MHz": 0.477}, "Si1": {"Vzz_1e21_V_per_m2": 0.51, "asymmetry": 0.0}, "Si2": {"Vzz_1e21_V_per_m2": -0.97, "asymmetry": 0.0}, "Si3": {"Vzz_1e21_V_per_m2": 1.07, "asymmetry": 0.2}}}, "structure": {"cell": {"a": 10.256}, "sites": [["Sr", "2a", 0, 0, 0], ["Sr", "6c", 0.25, 0, 0.5], ["Si", "6d", 0.25, 0.5, 0], ["Si", "16i", 0.1848, 0.1848, 0.1848], ["Si", "24k", 0, 0.1191, 0.3066]], "relaxed_in": "r²SCAN", "starting_structure": "a calculated one from the Alexandria database"}, "ground_state": {"method": "r²SCAN", "program": "dft", "energy_above_hull_meV_per_atom": 87, "magnetic_order": "none"}, "notes_on_the_results": {"notes": ["At Sr2, a coarser mesh of k-points changes the gradient by 11%.", "At Si1, Si2 and Si3, a coarser mesh of k-points may change the gradient by up to a quarter, or by 0.04 × 10²¹ V/m² where it is small."]}, "run_times": {"this_property": ["r²SCAN single point with electric field gradients, 2 runs (54 atoms): 17 s (54 k-points) and 23 s (5×5×5 k-mesh) on 16 vCPUs (Intel Xeon)."]}}